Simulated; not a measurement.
{"formula": "CaTe", "space_group": "Fm-3m", "property": "the elastic constants, and the bulk, shear and Young's moduli, in a hybrid", "method": {"name": "small strains in a hybrid, starting from the crystal as relaxed in HSEsol", "program": "dft", "run_in": "HSEsol", "as_run": ["The DFT code strained the relaxed crystal in HSEsol. Its stresses are corrected for a coarse k-mesh by runs of r²SCAN."], "in_general": "The crystal is strained slightly along each independent direction, in the hybrid that relaxed it and its own magnetic order. Each cell's atoms are relaxed on a coarse k-mesh, and r²SCAN's change of stress on a fine one corrects for that, except in a magnetic or correlated insulator, or where a strain nearly closes r²SCAN's gap. The moduli are Hill's means at 0 K. The DFT code relaxes the crystal and each strained cell's atoms, and gives the stresses. Our own scripts combine them and fit the constants."}, "notes": ["The DFT code strained the relaxed crystal in HSEsol. Its stresses are corrected for a coarse k-mesh by runs of r²SCAN."], "values": {"bulk_modulus_in_GPa": 41, "shear_modulus_in_GPa": 27, "Young's_modulus_in_GPa": 66}, "structure": {"cell": {"a": 6.319}, "sites": [["Ca", "4a", 0, 0, 0], ["Te", "4b", 0.5, 0.5, 0.5]], "relaxed_in": "HSEsol", "starting_structure": "a measured one from the Crystallography Open Database"}, "notes_on_the_results": {"notes": ["Elastic constants in GPa (atoms relaxed under strains of about 1%): C₁₁ = 94.3, C₁₂ = 14.6, C₄₄ = 20.3.", "A polycrystal, by Hill's mean: bulk modulus 41.1 GPa, shear modulus 26.7 GPa, Young's modulus 65.8 GPa, Poisson's ratio 0.23.", "Held at the hybrid's lattice and not its own, and with its atoms relaxed, r²SCAN gives a bulk modulus of 45.1 GPa and a shear modulus of 28.2 GPa."]}, "run_times": {"this_calculation": ["r²SCAN relaxation in a fixed cell for the elastic constants, 3 runs (2 atoms, 7×7×7 k-mesh, 1 step): 2 to 3 s each on 4 vCPUs (AMD EPYC), summing to 8 s.", "HSEsol relaxation in a fixed cell for the elastic constants, 2 runs (2 atoms, 5×5×5 k-mesh, 1 step): 5 s each on 16 vCPUs (AMD EPYC).", "r²SCAN single point for the elastic constants, 4 runs (2 atoms): from 1 s (5×5×5 k-mesh) to 2 s (7×7×7 k-mesh) on 4 vCPUs (AMD EPYC), summing to 6 s.", "Together these used 3.6 vCPU-minutes."]}}